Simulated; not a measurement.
{"formula": "NaScAt4", "space_group": "P2/m", "property": "refractive index and optical absorption", "method": {"name": "r²SCAN with spin–orbit coupling, by independent particles, with the shift that would give HSE06's gap without the coupling, and without excitons, local fields or phonons", "program": "dft", "known_error": "In our tests it missed 15 measured gaps of compounds of Tl, Pb or Bi by 0.4 eV on average, mostly too low, and eight refractive indices were 4% too high."}, "notes": ["Each transition is smeared by 0.1 eV, which limits how well an onset is placed.", "Local fields would lower the index and the absorption most for light polarised perpendicular to its layers. In our tests on four layered semiconductors, that index less the one within the layers was 0.2 to 0.6 too high, so a large birefringence may be half the real one, and a small one many times too small or of the wrong sign.", "The remaining notes are on the crystal's structure and ground state.", "Nearly all the compounds of At from which the hull is built are copies of like elements' compounds, so a missing competing phase is likelier than usual.", "Spin–orbit coupling, left out unless a result names it, is strong in At. In our r²SCAN tests it raised four astatides' formation energies by 0.2 eV per At atom, lowered KAtF₄'s by as much, and narrowed the astatides' gaps by up to 0.9 eV.", "The gap in r²SCAN+rVV10 is typically 20 to 30% too narrow, by our tests.", "With spin–orbit coupling a gap in r²SCAN+rVV10 is usually too narrow, so it needn't be nearer the real one than the gap without."], "caution": "Some of these results are doubtful; see the notes after them.", "values": {"refractive_index_at_long_wavelengths": 2.37, "electronic_permittivity": 5.6, "refractive_index_at_589_nm": 2.63, "refractive_index_at_589_nm_by_polarisation": {"along b": 2.48, "at 40° from a": 2.57, "at 41° from c": 2.82}, "birefringence_at_long_wavelengths": 0.145, "birefringence_at_589_nm": 0.346, "abbe_number": null, "onset_of_direct_absorption_at_1_per_μm_eV": 1.47, "onset_above_band_gap_eV": 0.08, "onset_of_direct_absorption_at_10_per_μm_eV": 2.5, "direct_absorption_at_589_nm_per_μm": 1.6, "efficiency_of_an_ideal_solar_cell_0.5_μm_thick_by_direct_absorption_percent": 29.1}, "structure": {"cell": {"a": 7.007, "b": 4.321, "c": 7.796, "beta": 88.76}, "sites": [["Na", "1a", 0, 0, 0], ["Sc", "1f", 0, 0.5, 0.5], ["At", "2m", 0.2503, 0, 0.65], ["At", "2n", 0.2577, 0.5, 0.1939]], "relaxed_in": "r²SCAN+rVV10", "starting_structure": "a guess, made by putting other elements into a known structure and scaling its cell"}, "ground_state": {"method": "r²SCAN+rVV10", "program": "dft", "energy_above_hull_meV_per_atom": 27, "magnetic_order": "none"}, "notes_on_the_results": {"notes": ["Every transition is moved up by 0.63 eV, which without the coupling would make the least direct gap 2.14 eV, as in HSE06. The coupling narrows r²SCAN's least direct gap by 0.75 eV, to 0.76 eV, which the shift makes 1.39 eV. It narrows r²SCAN's band gap by 0.75 eV, and the same change turns the 2.14 eV in HSE06 into 1.39 eV.", "The absorption at 589 nm is rough: near that height above the edge, a sum on this k-mesh without the coupling is up to 90% off the converged absorption. The absorption that is given below without the coupling is the converged one.", "Some polarisation reaches 1 per μm at 1.39 eV, and at 2.18 eV all of them do, a spread of 0.79 eV. The first polarisation lies along b and the last nearly perpendicular to the ab plane, 90° apart.", "Up to 8 eV, the mean ε₂, smoothed by 0.1 eV, has peaks of 0.77 at 1.7 eV and 4.6 at 3.3 eV.", "Light of 589 nm lies above the direct gap, so the index there is the real part of a complex one, which we haven't tested and which can change fast with the wavelength. The mean index rises by 0.3396 from 656 to 486 nm, for an Abbe number of 4.8, which doesn't count, since the crystal absorbs at or near those wavelengths.", "Sunlight (AM1.5G) offers 33.4 mA/cm² above the band gap of 1.39 eV, of which a film 500 nm thick on a mirror, with no reflection at its front, absorbs 29.1. With only the radiative loss of a perfect absorber with that gap, a film's efficiency would be 29.1%.", "Without the coupling, by the same functional and shift, absorption would reach 1 per μm at 2.15 eV, which is 0.01 eV above its band gap of 2.14 eV; the spread between polarisations would be 0.78 eV; the index at 589 nm would be 2.52; a film's efficiency would be 16.1%.", "HSE06's own gap with the coupling is 1.28 eV, where this spectrum takes 1.39."]}, "run_times": {"this_property": ["r²SCAN single point, 2 runs (6 atoms): 10 s (48 k-points) and 40 s (168 k-points) on 4 vCPUs (Intel Xeon).", "r²SCAN single point with band energies, 2 runs (6 atoms, 48 k-points): 21 s (bands at 22 k-points) and 52 s (bands at 94 k-points) on 4 vCPUs (Intel Xeon).", "HSE06 single point with band energies (6 atoms, 48 k-points, bands at 6 k-points): 40 s on 16 vCPUs (Intel Xeon).", "r²SCAN+SOC single point with band energies (6 atoms, 48 k-points, with a search for the band edges over many further k-points): 3.0 min on 16 vCPUs (Intel Xeon).", "r²SCAN+SOC single point with independent-particle optics (6 atoms, 200 k-points, 1,600-point k-mesh for the optics, 90 empty bands): 44 min on 16 vCPUs (Intel Xeon).", "r²SCAN single point with independent-particle optics (6 atoms, 200 k-points, 1,600-point k-mesh for the optics, 45 empty bands): 3.4 min on 16 vCPUs (Intel Xeon).", "r²SCAN single point with independent-particle optics (6 atoms, 72 k-points, 45 empty bands, k·p interpolation between the k-points): 11 min on 4 vCPUs (Intel Xeon).", "Together these used 15 vCPU-hours."]}}